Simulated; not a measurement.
{"formula": "NiSbTe", "space_group": "P2_1/c", "property": "Bader charges", "method": {"name": "r²SCAN, with Bader's analysis of the density", "program": "our DFT code", "known_error": "In our tests on over 100 crystals, our DFT code's and VASP's mean charges of an element differed by 0.01 e in the median, and by about 0.3 e at most, in perchlorates, where our DFT code's match a calculation with all the electrons."}, "notes": ["A Bader charge is not an oxidation state: in a salt it's usually smaller, and in an alloy it also counts how the atoms share the space.", "Our own script averages the atoms' charges, and gives any maximum of the density on a bond between two like atoms of a non-metal or metalloid to those atoms.", "Electrons between the atoms, as in an electride, count as an atom's unless the density has a maximum there.", "The values leave out spin–orbit coupling."], "structure": {"cell": {"a": 6.615, "b": 6.316, "c": 6.609, "beta": 106.72}, "sites": [["Ni", "4e", 0.2501, 0.0022, 0.2472], ["Sb", "4e", 0.3664, 0.1383, 0.6345], ["Te", "4e", 0.1434, 0.6354, 0.357]], "relaxed_in": "r²SCAN", "starting_structure": "a calculated one from the Alexandria database"}, "values": {"mean_charges_e": {"Ni": -0.08, "Sb": 0.27, "Te": -0.19}, "mean_basin_volumes_Å3": {"Ni": 13.5, "Sb": 24.8, "Te": 27.8}}, "ground_state": {"method": "r²SCAN", "program": "our DFT code", "energy_above_hull_meV_per_atom": 26, "magnetic_order": "none"}, "run_times": {"this_property": ["Our DFT code, r²SCAN single point with Bader charges (12 atoms, 320 k-points): 12 s on 16 vCPUs (AMD EPYC)."]}}